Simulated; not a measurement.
{"formula": "NiCoGeO4", "space_group": "Imma", "property": "phonon spectrum", "method": {"name": "harmonic phonons by finite displacements in r²SCAN+U", "program": "The DFT code for the forces and phonopy 4.13 for the interpolation, with our own scripts for the force constants and sums", "known_error": "In our tests of r²SCAN on magnetic insulators, mostly with a U, the highest optical frequency at Γ, without any longitudinal shift, was typically 1% from the measured one and at worst 35% (17 crystals), and the entropy, which lacks the spins' part, up to 22% too low (4)."}, "notes": ["The force constants are from frozen waves at 6 distinct wavevectors, on a superlattice that is at least 11 Å across.", "Its magnetic state has less symmetry than its space group, as has any distortion that comes with it, which can split modes, and where it makes two kinds of one named point, the softer is listed.", "The LO–TO splitting is from Born charges and ε∞ found by perturbation theory with PBEsol+U, on the crystal as relaxed in PBEsol+U, with a U of 3.32 eV on Co and 6.2 eV on Ni, so the longitudinal modes and the highest frequency are less sure than the rest.", "The optical frequencies at Γ are without the shift of the longitudinal modes.", "The sums over the modes are given whether or not the crystal survives to each temperature, and leave out anharmonicity, thermal expansion and the spins' part.", "An instability between the calculated wavevectors could be missed, as could a weak one to a uniform strain.", "The Debye temperature is that of a Debye spectrum with the same mean frequency, and can lie far from the usual one, which rests on the sound waves.", "The dispersion's lines are in the reciprocal axes of the conventional cell, and run from Γ up to the wave that doubles the primitive cell. A point with * is interpolated, which is least sure for the lowest branches, and can make a real mode imaginary. At ζ = 0 the longitudinal modes have their shift for that direction. The moments make some equivalent directions unlike. Each line is only one of those, and its indices don't say which.", "Wavevectors q are in the reciprocal axes of the conventional cell.", "The remaining notes are on the crystal's structure and ground state.", "In our tests on oxides, the gap in r²SCAN with a U missed measured ones by 0.5 eV on average, and was about as often too wide as too narrow.", "r²SCAN+U can choose the wrong magnetic order, or give one to a crystal that really has none."], "caution": "Some of these results are doubtful; see the notes after them.", "structure": {"cell": {"a": 5.845, "b": 5.883, "c": 8.277}, "sites": [["Ni", "4a", 0, 0, 0], ["Co", "4c", 0.25, 0.25, 0.25], ["Ge", "4e", 0, 0.25, 0.6263], ["O", "8h", 0, 0.0034, 0.7503], ["O", "8i", 0.2505, 0.25, 0.9978]], "relaxed_in": "r²SCAN+U (U = 2.4 eV on Ni and 2.3 eV on Co)", "starting_structure": "a calculated one from the Alexandria database"}, "values": {"has_imaginary_modes": false, "highest_frequency_cm-1": 769, "optical_frequencies_at_gamma_cm-1": [149, 160, 162, 187, 187, 191, 205, 206, 208, 219, 220, 298, 309, 309, 316, 316, 321, 323, 330, 333, 394, 400, 401, 407, 410, 414, 484, 484, 489, 493, 495, 645, 650, 651, 653, 658, 662, 726, 749], "highest_longitudinal_frequency_at_gamma_cm-1": 753, "frequencies_at_zone_boundary_cm-1": {"q = (1/2, 0, 1/2)": [114, 116, 117, 120, 152, 171, 172, 188, 200, 204, 218, 234, 238, 251, 262, 288, 291, 315, 348, 351, 359, 369, 373, 375, 387, 398, 399, 401, 470, 473, 486, 490, 493, 499, 644, 655, 656, 663, 682, 708, 740, 762], "q = (0, 1/2, 1/2)": [116, 118, 118, 119, 142, 164, 170, 186, 203, 203, 220, 239, 243, 256, 265, 282, 286, 317, 344, 348, 351, 364, 374, 382, 389, 397, 398, 400, 472, 474, 491, 495, 495, 496, 644, 648, 654, 658, 690, 710, 741, 762], "q = (0, 0, 1)": [127, 134, 145, 146, 171, 181, 185, 188, 194, 201, 214, 220, 243, 248, 268, 276, 286, 293, 315, 329, 384, 386, 391, 394, 399, 405, 433, 436, 439, 448, 476, 483, 495, 500, 642, 648, 648, 668, 717, 719, 736, 739], "q = (1/2, 1/2, 0)": [130, 134, 138, 145, 175, 177, 188, 192, 197, 199, 216, 217, 241, 246, 269, 272, 291, 293, 318, 323, 385, 386, 389, 392, 398, 404, 432, 436, 444, 447, 478, 482, 498, 500, 642, 645, 658, 661, 718, 720, 736, 737]}, "dispersion_cm-1": {"(ζ, 0, 0)": {"ζ = 0": [0, 0, 0, 149, 159, 162, 187, 189, 191, 205, 206, 208, 219, 220, 298, 309, 309, 316, 321, 323, 330, 331, 333, 394, 400, 402, 410, 414, 469, 484, 485, 489, 493, 495, 649, 651, 653, 658, 662, 726, 739, 749], "ζ = 1/2*": [98, 107, 136, 157, 167, 167, 180, 183, 185, 192, 193, 226, 243, 273, 275, 283, 284, 310, 342, 350, 351, 360, 373, 379, 392, 394, 407, 427, 465, 471, 482, 488, 492, 500, 644, 649, 656, 664, 687, 726, 730, 755], "ζ = 1": [127, 134, 145, 146, 171, 181, 185, 188, 194, 201, 214, 220, 243, 248, 268, 276, 286, 293, 315, 329, 384, 386, 391, 394, 399, 405, 433, 436, 439, 448, 476, 483, 495, 500, 642, 648, 648, 668, 717, 719, 736, 739]}, "(0, ζ, 0)": {"ζ = 0": [0, 0, 0, 149, 160, 162, 187, 188, 194, 205, 206, 208, 219, 220, 298, 309, 315, 316, 316, 321, 330, 333, 336, 394, 400, 401, 407, 411, 475, 484, 484, 489, 493, 495, 645, 650, 651, 653, 662, 725, 749, 753], "ζ = 1/2*": [99, 108, 146, 157, 164, 166, 169, 179, 182, 188, 197, 230, 251, 272, 274, 280, 284, 314, 332, 343, 350, 366, 373, 377, 395, 398, 403, 426, 466, 472, 489, 489, 491, 500, 641, 650, 650, 656, 699, 719, 735, 760], "ζ = 1": [127, 134, 145, 146, 171, 181, 185, 188, 194, 201, 214, 220, 243, 248, 268, 276, 286, 293, 315, 329, 384, 386, 391, 394, 399, 405, 433, 436, 439, 448, 476, 483, 495, 500, 642, 648, 648, 668, 717, 719, 736, 739]}, "(0, 0, ζ)": {"ζ = 0": [0, 0, 0, 149, 160, 162, 187, 189, 192, 205, 206, 208, 219, 221, 298, 309, 313, 316, 316, 321, 330, 333, 335, 394, 400, 401, 407, 413, 474, 484, 484, 489, 493, 495, 645, 650, 652, 658, 662, 723, 747, 749], "ζ = 1/2*": [77, 82, 140, 155, 161, 163, 171, 185, 186, 201, 202, 212, 213, 259, 301, 301, 306, 311, 311, 331, 349, 351, 367, 395, 397, 397, 405, 412, 472, 472, 481, 483, 497, 499, 643, 651, 651, 665, 680, 721, 735, 756], "ζ = 1": [127, 134, 145, 146, 171, 181, 185, 188, 194, 201, 214, 220, 243, 248, 268, 276, 286, 293, 315, 329, 384, 386, 391, 394, 399, 405, 433, 436, 439, 448, 476, 483, 495, 500, 642, 648, 648, 668, 717, 719, 736, 739]}}, "density_of_states": {"bin_width_cm-1": 40, "percent_of_modes": [0, 1, 2, 8, 14, 5, 6, 7, 7, 12, 5, 5, 9, 0, 0, 0, 10, 3, 6, 0]}, "mean_frequency_cm-1": 377, "mean_frequency_by_element_cm-1": {"Ni": 230, "Co": 224, "Ge": 293, "O": 473}, "debye_temperature_of_the_mean_frequency_K": 724, "widest_gap_cm-1": 139, "branch_groups": [{"branches": 34, "range_cm-1": [0, 502], "kinetic_energy_percent": {"O": 50, "Co": 18, "Ni": 18, "Ge": 15}}, {"branches": 8, "range_cm-1": [641, 769], "kinetic_energy_percent": {"O": 88, "Ge": 11}}], "zero_point_energy_meV_per_atom": 70.1, "vibrational_free_energy_meV_per_atom": {"50 K": 70, "100 K": 69, "200 K": 62, "298 K": 48, "600 K": -31, "1000 K": -190}, "vibrational_entropy_J_per_K_mol_atoms": {"50 K": 0.6, "100 K": 3.2, "200 K": 10.4, "298 K": 17.1, "600 K": 31.9, "1000 K": 44.0}, "isochoric_heat_capacity_J_per_K_mol_atoms": {"50 K": 1.7, "100 K": 6.6, "200 K": 14.5, "298 K": 18.7, "600 K": 23.0, "1000 K": 24.2}, "isochoric_specific_heat_at_298_K_J_per_g_K": 0.515, "mean_on_site_force_constant_N_per_m": {"Ni": 211, "Co": 202, "Ge": 509, "O": 237}, "rms_displacement_along_one_axis_at_298_K_Å": {"Ni": 0.064, "Co": 0.066, "Ge": 0.056, "O": 0.07}, "rms_displacement_along_one_axis_at_0_K_Å": {"Ni": 0.038, "Co": 0.039, "Ge": 0.033, "O": 0.052}, "rms_displacement_by_axis_at_298_K_Å": {"Ni": {"a": 0.065, "b": 0.062, "c": 0.064}, "Co": {"a": 0.063, "b": 0.068, "c": 0.066}, "Ge": {"a": 0.056, "b": 0.056, "c": 0.057}, "O": {"a": 0.07, "b": 0.07, "c": 0.07}}}, "ground_state": {"method": "r²SCAN+U", "program": "dft", "energy_above_hull_meV_per_atom": 19, "magnetic_order": "antiferromagnetic"}, "notes_on_the_results": {"notes": ["The zone's boundary is listed only where a wave doubles the cell. The softest mode there has 40% of its kinetic energy on Ni, 23% on O, 22% on Co and 14% on Ge.", "The forces are those of its calculated antiferromagnetic order at 0 K.", "Its d or f orbitals are ordered, and how its modes split depends on which of their states the search found.", "The remaining notes are on the crystal's structure and ground state.", "The crystal lies 19 meV per atom above another structure of this formula, one built by analogy with a form of ZnNiGeO₄, in space group P4_122."]}, "run_times": {"this_property": ["r²SCAN+U single point, 210 runs (spin-polarised): from 26 s (28 atoms, 96 k-points) to 5.0 min (56 atoms, 48 k-points) on 16 vCPUs, summing to 5.6 h.", "PBEsol+U single point, 2 runs (28 atoms, 36 k-points, spin-polarised): 62 s to 1.9 min each on 4 vCPUs (Intel Xeon).", "PBEsol+U search for the lowest filling of the orbitals (28 atoms, 8 k-points, spin-polarised, light settings): 2.6 min on 4 vCPUs (Intel Xeon).", "PBEsol+U relaxation, 2 runs (28 atoms, spin-polarised): 25 s (150 k-points, 2 steps) and 37 s (36 k-points, 7 steps) on 16 vCPUs.", "PBEsol+U single point with band energies, 2 runs (28 atoms, 150 k-points, spin-polarised): 13 s (bands at 5 k-points) and 79 s (bands at 96 k-points) on 16 vCPUs.", "PBEsol+U DFPT permittivity and Born charges with their ground state (28 atoms, 60 k-points, 144-point k-mesh for the field's response in a reduced basis, spin-polarised): 8.3 min on 16 vCPUs (AMD EPYC).", "phonopy, phonon spectrum and thermal properties from given force constants (14 atoms): 7 s on 4 vCPUs (AMD EPYC).", "phonopy, phonon density of states from given force constants (14 atoms): 4 s on 4 vCPUs (AMD EPYC).", "phonopy, phonon dispersion from given force constants (14 atoms): 2 s on 4 vCPUs (AMD EPYC).", "Together these used 93 vCPU-hours."]}}